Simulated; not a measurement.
{"formula": "CsErZnTe3", "space_group": "Cmcm", "property": "dielectric response", "method": {"name": "r²SCAN perturbation theory for the field, and r²SCAN+rVV10 finite displacements for the vibrations, at 0 K", "program": "our DFT code", "known_error": "In our tests against measurements, in r²SCAN, electronic permittivities of main-group and closed-shell compounds were typically 4% too high (65 crystals), and static ones under 20 were 4% off (85, mostly measured at room temperature), but no tested crystal had 4f in the core without being an oxide."}, "notes": ["The indices and the reflectance, at normal incidence, hold well below the gap and above the vibrations, and the polarisability is by Clausius and Mossotti's relation. A single permittivity is a mean over directions, and the single index and the reflectance follow from the mean electronic permittivity. The principal indices are listed lowest first, and the birefringence is their spread.", "Tensors have x along a and y in the plane of a and b, and a Born tensor is that of the atom at its site's listed position, with a row for each direction of the field. An element's sites are numbered in the structure's order.", "The listed frequencies are harmonic, at Γ and transverse, with each degenerate set given once. Stability away from Γ wasn't calculated.", "The values leave out spin–orbit coupling.", "The remaining notes are on the crystal's structure and ground state.", "Er is calculated as trivalent, with its 4f electrons held in the core, so their moment and levels are left out. Its PAW file is pslibrary's, regenerated with an added f projector that was set by agreement with VASP.", "The gap in r²SCAN+rVV10 is typically 20 to 30% too narrow, by our tests.", "With spin–orbit coupling a gap in r²SCAN+rVV10 is usually too narrow, so it needn't be nearer the real one than the gap without.", "The ground state's values with spin–orbit coupling are our DFT code's without it, plus the changes that VASP finds in r²SCAN, since our DFT code can't add it with our PAW files that hold 4f electrons in the core."], "caution": "The crystal's structure or ground state is in some doubt; see the notes after the results.", "values": {"static_permittivity": 11.3, "electronic_permittivity": 6.1, "ionic_permittivity": 5.23, "refractive_index": 2.47, "principal_refractive_indices": [2.189, 2.594, 2.601], "birefringence": 0.412, "reflectance_below_the_gap": 0.179, "electronic_polarisability_Å3_per_formula_unit": 31.6, "static_permittivity_tensor": [[13.3, 0, 0], [0, 7.15, 0], [0, 0, 13.6]], "electronic_permittivity_tensor": [[6.73, 0, 0], [0, 4.79, 0], [0, 0, 6.77]], "born_charges_e": [{"site": "Cs", "mean": 1.43, "tensor": [[1.09, 0, 0], [0, 1.93, 0], [0, 0, 1.27]]}, {"site": "Er", "mean": 3.53, "tensor": [[4.44, 0, 0], [0, 1.62, 0.43], [0, 0.47, 4.54]]}, {"site": "Zn", "mean": 1.54, "tensor": [[1.97, 0, 0], [0, 0.75, 0], [0, 0, 1.9]]}, {"site": "Te1", "mean": -2.21, "tensor": [[-2.26, 0, 0], [0, -1.13, 0], [0, 0, -3.23]]}, {"site": "Te2", "mean": -2.15, "tensor": [[-2.62, 0, 0], [0, -1.58, 0.06], [0, 0.1, -2.24]]}], "infrared_active_frequencies_cm-1": [29, 54, 59, 60, 64, 68, 70, 98, 105, 123, 125, 130, 136, 142, 184, 191], "permittivity_that_each_adds": [0.09, 0.0, 0.01, 0.07, 0.0, 0.87, 0.58, 0.0, 1.67, 0.02, 0.94, 0.44, 0.26, 0.1, 0.09, 0.11], "other_optical_frequencies_cm-1": [39, 42, 45, 49, 61, 64, 66, 92, 95, 105, 109, 117, 128, 128, 136, 164, 190], "highest_polar_longitudinal_frequency_cm-1": 199}, "structure": {"cell": {"a": 4.353, "b": 16.746, "c": 11.537}, "sites": [["Cs", "4c", 0, 0.2552, 0.25], ["Er", "4a", 0, 0, 0], ["Zn", "4c", 0, 0.5402, 0.25], ["Te", "4c", 0, 0.942, 0.25], ["Te", "8f", 0, 0.3779, 0.5555]], "relaxed_in": "r²SCAN+rVV10", "starting_structure": "a measured one from the Crystallography Open Database"}, "ground_state": {"method": "r²SCAN+rVV10", "program": "our DFT code", "energy_above_hull_meV_per_atom": 0, "magnetic_order_without_4f_moments": "none"}, "notes_on_the_results": {"notes": ["Of the 5.23 that the ions add to the mean permittivity, 1.67 comes from the vibration at 105 cm⁻¹ (kinetic energy 50% Te and 48% Er), 0.94 from that at 125 cm⁻¹ (45% Er, 44% Te and 11% Zn) and 0.87 from that at 68 cm⁻¹ (46% Te, 31% Er and 15% Zn). The polar vibrations' mean frequency, weighted by what each adds and taken over inverse squares, is 93 cm⁻¹. That leaves out those under 60 cm⁻¹, which together add only 0.09.", "The lowest optical vibration's kinetic energy is 39% Te, 31% Er and 30% Cs, and the highest one's 64% Zn and 29% Te.", "The structure's symmetry forbids piezoelectricity.", "The remaining notes are on the crystal's structure and ground state.", "The ground state's band edges weren't searched for again with spin–orbit coupling, so its gap with that may be too wide."]}, "run_times": {"this_property": ["Our DFT code, r²SCAN+rVV10 finite-difference Γ-point phonons with their ground state (12 atoms, 48 k-points): 6.8 min on 16 vCPUs (Intel Xeon).", "Our DFT code, r²SCAN DFPT permittivity and Born charges with their ground state (12 atoms, 48 k-points, 768-point k-mesh for the field's response in a reduced basis): 6.8 min on 16 vCPUs (AMD EPYC).", "Together these used 3.6 vCPU-hours."]}}